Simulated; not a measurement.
{"title": "Diffusion of Re through Mo₃Al, by Mo vacancies", "series": ["Guests in Mo₃Al, on the Mo site", "Re in intermetallic compounds, on a host atom's site"], "method": "Plane-wave PAW DFT in our DFT code, in a neutral periodic cell of the ideal crystal, of fixed size, at 0 K, with no zero-point energy or spin–orbit coupling. The learned potential PET-MAD-S 1.6 proposed starting structures, and gives none of the values. r²SCAN relaxed them with quicker settings: a 2×2×2 k-mesh, a smearing of 0.2 eV, coarser grids, larger cores for a host's late metals, and plane waves that fade out around 390 eV. r²SCAN's energies are single points at those structures, on a 5×5×5 mesh (interpolated from a coarser one) with that cutoff at 450 eV and a search for lower electronic and magnetic states, and are extrapolated from a smearing of 0.1 eV to none. PBEsol, RPBE and optB86b-vdW gave single points on the coarse mesh, with spin only where r²SCAN has moments and with those structures stretched to each one's own lattice, and take r²SCAN's correction for the mesh.", "search": "The potential found 19 forms and tried 87 paths between them. r²SCAN then made 16 relaxations, screened the saddles that could matter by single points, and made 8 climbing-image elastic bands, from bent starts. No saddle's vibrations were calculated. The search allows one vacancy, within 4.7 Å of the guest, and at most one host atom on a wrong site, so it leaves out clusters of vacancies. This is diffusion through the perfect lattice, while in a real film grain boundaries are often much faster.", "definitions": "The migration barrier is the highest saddle of the lowest path found on which the guest can travel without end, over the defect's lowest form. The pair has to travel as a whole, so the vacancy must also get round the guest, or leave it and come back. A binding energy is positive where the two attract. The activation energies are the highest saddle over the lone guest on its site, with and without the cost of making the vacancy, and hold at low temperature while few guests are paired. But where a vacancy costs less than the binding energy, most guests on these sites are paired in equilibrium, so the one with equilibrium vacancies counts from the pair, and equals the migration barrier. Clusters aren't allowed for. A guest that prefers another sort of site has to pay that difference too. A removed host atom goes to a reservoir at either of two limits. Each is where the host meets that pure element (body-centred cubic Mo; face-centred cubic Al) or, if that comes first, where the other element's vacancies cost nothing. Each method has its own limits, which are named as in r²SCAN. These are outer bounds, which ignore antisites, the host's other compounds and any that the guest would form. A relaxation volume is by how much the defect would swell a free crystal, and directions are on the conventional cell's three axes.", "known_errors": "Against measurements, the main method's activation energies with equilibrium vacancies, taken at a pure element's chemical potential or midway between the two and not at these records' narrower limits, were 51% off on average (2.25 eV, and at worst 101% too high, for Mo in MoSi₂) for 10 cases in TiC, ZrC, NbC, NiAl, MoSi₂, TiSi₂, CoSi₂ and TiN, and 9 were too high. That misses our mark for the values. The other functionals erred alike. The cell's size and the search's limits explain a part. The rest, which wasn't tested, is probably that real samples are off stoichiometry, and diffuse by clusters of defects or along boundaries. So diffusion in a real film may be many decades faster. The barrier wasn't checked apart from the other terms. In tests, a final mesh 1.6 times as dense moved 9 barriers by 0.01 eV on average (0.4% of their size, and 0.03 eV at most), and 21 vacancies' formation energies by 0.03 eV on average (1.4% of their size, and 0.13 eV at most). Cells of twice the size moved 14 barriers by 0.09 eV on average (3.0% of their size, and 0.39 eV at most), and 12 vacancies' formation energies by 0.07 eV on average (2.3% of their size, and 0.29 eV at most). VASP in our DFT code's place moved 7 barriers by 0.01 eV on average (0.3% of their size, and 0.02 eV at most), and 4 vacancies' formation energies by 0.01 eV on average (0.3% of their size, and 0.02 eV at most). The search can miss a lower path or form. Of 53 routes that a test searched again, twice as hard and with other potentials, 4 ended with a saddle or a resting form over 0.1 eV lower, and 2 with one that much higher, by up to 23% of the barrier. Binding energies are less sure in proportion. The denser mesh moved 7 of them by 0.03 eV on average (9% of their size, and 0.06 eV at most), and the larger cells moved 10 by 0.04 eV (10%, and 0.14 eV at most).", "doubts": ["Some of these results are doubtful; see the notes after them."], "host": {"name": "Mo₃Al", "structure": "Cr₃Si type (A15)", "space_group": "Pm-3n (223)", "r²SCAN lattice constants, Å": [4.947, 4.947, 4.947], "r²SCAN bulk modulus, GPa": 235, "supercell": "128 sites, at least 13.99 Å from their images", "formation energy, eV per atom": {"r²SCAN": -0.26, "PBEsol": -0.24, "RPBE": -0.23, "optB86b-vdW": -0.23}, "r²SCAN mean Bader charges, e": {"Mo": -0.39, "Al": 1.18}, "r²SCAN chemical potentials, in eV from the pure elements'": {"Mo-rich": {"Mo": 0.0, "Al": -1.03}, "Al-rich": {"Mo": -0.34, "Al": 0.0}}}, "values": {"migration barrier, eV": {"r²SCAN": 3.56, "PBEsol": 3.53, "RPBE": 3.29, "optB86b-vdW": 3.39}, "vacancy's formation energy, eV": {"against pure Mo": {"r²SCAN": 3.36, "PBEsol": 3.35, "RPBE": 3.05, "optB86b-vdW": 3.2}, "Mo-rich": {"r²SCAN": 3.36, "PBEsol": 3.35, "RPBE": 3.05, "optB86b-vdW": 3.2}, "Al-rich": {"r²SCAN": 3.02, "PBEsol": 3.03, "RPBE": 2.74, "optB86b-vdW": 2.9}}, "activation energy with equilibrium vacancies, eV": {"Mo-rich": {"r²SCAN": 6.77, "PBEsol": 6.73, "RPBE": 6.19, "optB86b-vdW": 6.44}, "Al-rich": {"r²SCAN": 6.43, "PBEsol": 6.41, "RPBE": 5.89, "optB86b-vdW": 6.14}}, "binding energy of the lowest pair, eV": {"r²SCAN": 0.16, "PBEsol": 0.15, "RPBE": 0.14, "optB86b-vdW": 0.15}, "activation energy at a fixed concentration of vacancies, eV": {"r²SCAN": 3.41, "PBEsol": 3.38, "RPBE": 3.14, "optB86b-vdW": 3.24}, "r²SCAN binding energy of a pair 4.63 Å apart, partly with the quicker settings, eV": 0.04, "the path's highest hop that moves the guest": {"in which": "the guest moves 2.32 Å", "its top over the lowest pair, eV": {"r²SCAN": 2.3, "PBEsol": 2.25, "RPBE": 2.13, "optB86b-vdW": 2.16}}, "directions": "That barrier is for travel along [1 0 0] or any equivalent. A vacancy that goes further than 4.7 Å from the guest wasn't tried, and might open more directions at that barrier.", "migration barrier in all three dimensions (an upper bound), eV": {"r²SCAN": 3.9, "PBEsol": 3.84, "RPBE": 3.57, "optB86b-vdW": 3.66}, "agreement": "r²SCAN, PBEsol, RPBE and optB86b-vdW put the migration barrier from 3.29 to 3.56 eV, a spread of 8% of r²SCAN's value."}, "rates": {"about": "Each is log₁₀ of a rate in s⁻¹, as ν exp(−E/kT) with that functional's energy. ν is 4.3 THz, the frequency in a sine-shaped well of the limiting hop's r²SCAN height, length and mass. That leaves out the entropy and the number of equivalent hops, which can add two or more decades, and an error of 0.1 eV is 0.75 decades at 400 °C.", "one pair's passages over the highest saddle": {"100 °C": {"r²SCAN": -35.5, "PBEsol": -35.1, "RPBE": -31.8, "optB86b-vdW": -33.1}, "400 °C": {"r²SCAN": -14.1, "PBEsol": -13.8, "RPBE": -12.0, "optB86b-vdW": -12.7}, "800 °C": {"r²SCAN": -4.1, "PBEsol": -4.0, "RPBE": -2.8, "optB86b-vdW": -3.3}}}, "the lowest form, in r²SCAN": {"form": "The guest is on a site of Mo, 0.06 Å from its centre. Empty site: Mo (3.1 Å from the guest).", "guest's nearest atoms' distances, Å": {"Mo": [2.48, 2.48, 2.97, 2.98, 2.98, 2.99, 3.0, 3.03, 3.11], "Al": [2.72, 2.72, 2.73, 2.76]}, "guest's Bader charge, e": -1.75, "guest's Bader volume, Å³": 23.3, "guest's moment, μB": 0.0, "relaxation volume, Å³": -5.5, "atoms around the guest (x y z from it, Å)": "Mo 2.48 0.01 0.02; Mo -2.48 0.05 0.05; Al -1.23 0.04 -2.43; Al 1.24 -2.42 0.05; Al 1.23 2.43 0.12; Al -1.17 0.10 2.50; Mo -1.23 -2.42 -1.19; Mo 1.24 -1.20 -2.43; Mo -1.23 -2.39 1.28; Mo 1.24 -1.09 2.50; Mo 1.24 1.28 -2.42; Mo -1.22 2.50 -1.19; Mo -1.26 2.54 1.28"}, "the highest saddle, in r²SCAN": {"on a hop in which": "an atom of Mo moves 3.08 Å", "that atom's nearest atoms' distances, Å": {"Mo": [2.44, 2.63], "Re": [2.45], "Al": [2.49, 2.5]}, "guest's nearest atoms' distances, Å": {"Mo": [2.45, 2.49, 2.92, 2.95, 3.0, 3.0, 3.05, 3.06], "Al": [2.69, 2.71, 2.82, 2.89]}, "guest's Bader charge, e": -1.48, "guest's Bader volume, Å³": 22.6, "guest's moment, μB": 0.0, "relaxation volume, Å³": -1.3, "atoms around the guest (x y z from it, Å)": "Mo -1.92 -1.35 -0.70; Mo 2.49 -0.11 0.00; Al -1.26 -0.12 2.37; Al 1.28 2.38 0.01; Al 1.17 -2.56 -0.04; Al -1.16 0.01 -2.64; Mo -1.18 2.37 -1.23; Mo -1.17 2.40 1.25; Mo 1.24 1.13 2.49; Mo 1.28 1.14 -2.47; Mo 1.23 -1.35 2.45; Mo 1.22 -1.34 -2.47; Mo -1.24 -2.67 1.23"}, "path": {"about": "Energies here are r²SCAN's with the quicker settings, over form A, which is the lowest with the final ones. These hops can be repeated without end, and each round advances the guest by 2.47 Å along [1 0 0] on average.", "forms": {"A": {"energy, eV": 0.0, "form": "The guest is on a site of Mo, 0.06 Å from its centre. Empty site: Mo (3.1 Å from the guest)."}, "B": {"energy, eV": 0.1, "form": "The guest is on a site of Mo, 0.08 Å from its centre. Empty site: Mo (2.4 Å from the guest)."}}, "hops": [{"from": "A", "to": "B", "in which": "an atom of Mo moves 3.08 Å", "top, eV": 3.51}, {"from": "B", "to": "B", "in which": "the guest moves 2.32 Å", "top, eV": 2.29}, {"from": "B", "to": "A", "in which": "an atom of Mo moves 3.08 Å", "top, eV": 3.51}, {"from": "A", "to": "A", "in which": "an atom of Mo moves 3.08 Å", "top, eV": 3.44}]}, "notes_on_the_results": {"doubts": ["A host atom's hop limits the path, and atoms can take wrong sites well under its top. Cycles with two host atoms on wrong sites weren't tried, so the barrier is an upper bound."]}, "run_times": ["r²SCAN relaxation of the perfect supercell, in our DFT code (128 atoms): 73 s on 16 vCPUs (AMD EPYC).", "r²SCAN single points at the full cutoff, on the fine mesh with a search for lower electronic states, and on the coarse mesh, in our DFT code, 10 runs (127 to 128 atoms): 38 to 61 s each on one H100.", "single points in PBEsol, RPBE, optB86b-vdW, in our DFT code, 4 runs (127 to 128 atoms): 11 to 42 s each on one H100.", "relaxations of a reference crystal or molecule in each functional, in our DFT code, 8 runs (1 to 8 atoms): 5 to 21 s each on 8 vCPUs (AMD EPYC).", "a search for forms and paths with the learned potential PET-MAD-S 1.6, which only proposes structures (127 atoms): 1,322 s on 8 vCPUs (AMD EPYC).", "a stretch of the search for the lowest path, which is many r²SCAN relaxations and elastic bands, in our DFT code (127 atoms): 246 s on one H100.", "a search for single sites' forms with the learned potential PET-MAD-S 1.6, which only proposes structures, 2 runs (127 to 128 atoms): 61 to 300 s each on 4 vCPUs (AMD EPYC, Intel Xeon).", "r²SCAN relaxations of one site, in our DFT code, 2 runs (127 to 128 atoms): 239 to 368 s each on 8 vCPUs (AMD EPYC, AMD EPYC 9755)."]}